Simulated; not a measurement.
{"formula": "KMgF3", "space_group": "Pm-3m", "property": "the optical frequencies, with the atoms that move in each", "method": {"name": "lattice dynamics at Γ, starting from the crystal as relaxed in r²SCAN", "program": "our DFT code", "run_in": "r²SCAN", "as_run": ["Our DFT code calculated the vibrations at Γ by perturbation theory in r²SCAN, for the relaxed crystal."], "in_general": "The harmonic frequencies at the zone centre of the primitive cell are calculated in the ground state's own method and magnetic order, for a metal or an insulator. They leave out the longitudinal shift, anharmonicity and the rest of the zone, so they can't show that a crystal is stable. Against 15 or more crystals' measurements, r²SCAN's and HSE06's highest frequency was typically 2 or 3% off, more if soft. Our DFT code gives the force constants, or VASP the forces on displaced atoms, from which our own scripts take them. The scripts impose the crystal's symmetry and the acoustic sum rule, and find the modes."}, "notes": ["Our DFT code calculated the vibrations at Γ by perturbation theory in r²SCAN, for the relaxed crystal."], "structure": {"cell": {"a": 3.981}, "sites": [["K", "1a", 0, 0, 0], ["Mg", "1b", 0.5, 0.5, 0.5], ["F", "3c", 0, 0.5, 0.5]], "relaxed_in": "r²SCAN", "starting_structure": "a measured one from the Crystallography Open Database"}, "values": {"lowest_optical_vibration_at_Γ_in_cm⁻¹": 159, "highest_vibration_at_Γ_without_the_longitudinal_shift_in_cm⁻¹": 475}, "notes_on_the_results": {"notes": ["Optical vibrations at Γ in cm⁻¹, each with the element that has the largest share of its kinetic energy: 159 (×3, 67% K), 195 (×3, 100% F), 294 (×3, 56% F), 475 (×3, 69% F). In a polar crystal these are the transverse frequencies.", "Each element's frequency in cm⁻¹, if one of its atoms moved in every primitive cell, all in step, with the other atoms held, as a root mean square over sites and directions: K 132, Mg 328 and F 288. That leaves out the forces between an atom and its own copies, the nearest 4.0 Å away, so an atom that moved alone could be far faster. The root mean square of all the frequencies at Γ, with the three acoustic ones as zero, is 274 cm⁻¹."]}, "run_times": {"this_calculation": ["Our DFT code, r²SCAN DFPT Γ-point phonons with their ground state (5 atoms, 128 k-points): 13 s on 4 vCPUs (AMD EPYC)."]}}